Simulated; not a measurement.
{"property": "core-level binding energies and their shifts (XPS)", "surface": "bare anatase TiO₂(101)", "species": "HNMe2 (dimethylamine), adsorbed whole. Its N is bonded to 1 Ti of the surface.", "structure_from": "r²SCAN+rVV10 in our DFT code relaxed it, after a search with a learned potential. It's the lowest structure found in which the adsorbate stays whole, and its reactions, which may lead lower, weren't searched for. In that functional it lies at -1.51 eV from the clean slab and the free adsorbate.", "series": ["Core levels after adsorption of ammonia and the methylamines on bare anatase TiO₂(101), changing the number of methyl groups", "Core levels after adsorption of HNMe2 on bare oxides, changing the oxide", "Core levels after adsorption of HNMe2 on bare TiO₂ and SrTiO₃, changing the form and face"], "slab": "The slab was cut from the bulk crystal, with 4 corrugated layers, of which the lowest is held. Its back is bare and relaxed. Here its cell has 96 O, 48 Ti, 2 C, N and 7 H in all, on 1.16 nm², which makes 0.86 of the added species per nm².", "definition": "A binding energy is the energy that takes one electron out of that atom's core shell, with the other electrons relaxed and the nuclei held, as in the main line of an X-ray photoelectron spectrum (XPS). It counts from the clean face's vacuum level, with the substrate's own lines held where they are on the clean face, as spectra are aligned in practice. A measured spectrum counts from the sample's Fermi level, and so lies several eV lower, so it's the distances between the lines here, the substrate's included, that compare with one. A shift is this line less the other, so that a positive one is a higher binding energy. Its initial-state part is the change in the depth of the shell's Kohn–Sham level without a hole, and its final-state part is the rest, which is negative where the hole is better screened. Satellites, multiplets and vibrations are left out.", "method": "Plane-wave PAW DFT in VASP 6.6.1, in r²SCAN, HSE06 and PBEsol, all on that one structure, with a cutoff of 450 eV, real-space projectors, Gaussian smearing of 0.05 eV, the Γ point, and the Coulomb kernel cut off across the vacuum. The PAW files are O, Ti_sv, C, N_GW and H. Each energy is the difference of two self-consistent total energies, with and without the hole (ΔSCF). The hole is spherical and has no spin, and the rest of the core is frozen. The runs have no spin. The electron leaves the slab. Our own classical correction turns the thin slab, with a hole in every cell, into a thick solid with one hole. It treats the hole as a charge in a layered dielectric (after Komsa and Pasquarello, Phys. Rev. Lett. 110, 095505, 2013), whose permittivity is the slab's own answer to a field in r²SCAN. With a hole the bands' fillings are held, with few or no empty bands, so VASP's warnings of too few bands and of their order are expected. The energy is minimised until a step gains under 3 meV, or for at most 16 steps (twice, if those still gain over 30), in PBEsol from the ground state's orbitals, and then in each other functional from the last one's. That aims at the state which grows out of the ground state, though where the hole pulls an empty level down, electrons can drift into it. Charges are Bader's, from critic2, and count the hole's own. They're only a rough guide to a shift, since a hole makes its atom's basin swell, and the border between two atoms of one element moves easily. So a species' gain of Bader electrons overstates what the hole draws from the slab, most of all where its atom is bonded to the surface. A bond here is a distance within about 0.4 Å of the sum of two covalent radii.", "scale": "The calculation gives only differences, so each functional is made to match one measured line of each element, which no shift depends on: N 1s at 405.52 eV in NH3 gas (as given by Jana and Herbert, 2023); C 1s at 290.84 eV in CH4 gas (as given by Wang and Chong, 2025); Ti 2p3/2 at 453.8 eV from the Fermi level in titanium (as given by the X-Ray Data Booklet), with HSE06 made to match r²SCAN on TiCl4 gas instead; O 1s at 539.9 eV in H2O gas (as given by Ozaki et al., 2016). ", "known_errors": "Our lab check was on OH, water and small molecules on oxides, half of them on TiO₂. r²SCAN missed 14 measured shifts between two lines of one element in one sample by 0.30 eV on average, or 11% of their mean size (HSE06 by 0.31 eV and PBEsol by 0.29 eV), and by 1.1 at most, and had the right sign in 14 of the 14 of 0.2 eV or more. It missed 4 distances between lines of unlike elements by 0.34 eV on average, or 0.16% (HSE06 by 0.26 eV and PBEsol by 0.53 eV), and by 0.5 at most. That met our own marks. A transition metal's own line in a compound is less sure: r²SCAN missed 6 measured shifts of Ti, Cr, Fe and Co between gases by 0.45 eV on average, or 18% (HSE06 by 0.30 eV). The scale of Ti is set in a metallic crystal, and carries over to other materials less well. On such scales r²SCAN's binding energies of gases were off from measurements by -0.1 to +0.1 eV for Sn, -1.2 to -0.3 eV for Ti, -1.1 to -0.3 eV for Cr, +0.3 to +0.4 eV for Fe and +0.2 to +0.9 eV for Co (at most 0.3%), and no other element was tested. A distance between such a line and another element's has that error too, and shifts between like compounds should be surer. On the molecules by which we chose the PAW files, r²SCAN's shifts differed on average from those of all-electron PySCF, whose whole core relaxes, by 0.04 eV for N (1%; 8 molecules; 0.02 eV in the final-state part alone), 0.05 eV for C (1%; 10 molecules; 0.03 eV in the final-state part alone), 0.09 eV for Ti (3%; 3 molecules; 0.10 eV in the final-state part alone) and 0.03 eV for O (2%; 8 molecules; 0.05 eV in the final-state part alone). In tests on a few insulators and semiconductors, a line moved by 0.03 eV on average and 0.16 at most with the holes twice as far apart, at the same coverage (21 holes, in PBEsol); by 0.03 eV on average and 0.10 at most with a thicker slab (9 holes, in PBEsol); by 0.01 eV on average and 0.08 at most with a finer k-mesh (15 holes, in PBEsol); by 0.03 eV on average and 0.13 at most with a cutoff of 600 eV and exact projectors (9 holes, in r²SCAN). Between our thin slabs of one compound, the distance of the substrate's own lines from each other varies by up to about 0.4 eV (0.7 in SrTiO₃). No shift of a surface species from a free molecule was checked against measurements, and such a one also has the error of the face's vacuum level. The lines are for this coverage, and include the field of the species in the other cells. In three PBEsol tests outside metals, a quarter of the coverage moved a line by 0.14 to 0.37 eV, or 14 to 27% of the species' change to the vacuum level. A line also depends on its structure: bonds 0.02 Å shorter moved one molecule's Hf 4f by 0.22 eV.", "substrate": {"about": "Its own lines are of a hole on one atom near the clean slab's middle, which is only 6 Å under its outermost atoms, moved by their initial-state shifts to the mean of that element's atoms there.", "binding_energy_eV": {"Ti 2p3/2": {"r²SCAN": 463.4, "HSE06": 463.7, "PBEsol": 462.98}, "O 1s": {"r²SCAN": 535.58, "HSE06": 535.64, "PBEsol": 535.67}}, "electronic_permittivity_in_the_slab's_middle_in_r²SCAN": 5.3, "change_of_the_vacuum_level_from_the_clean_face's_in_r²SCAN_eV": -0.83}, "lines": [{"line": "N 1s", "atom": "N1", "which_is": "N in HNMe2, bonded to H and 2 C, and to Ti of the surface", "atoms_like_it_with_itself": 1, "bond_lengths_ang": {"H": [1.02], "C": [1.47, 1.47], "surface Ti": [2.29]}, "height_over_the_clean_face's_outermost_heavy_atom_ang": 1.4, "binding_energy_eV": {"r²SCAN": 405.41, "HSE06": 405.53, "PBEsol": 405.44}, "shifts": [{"from": "free HNMe2's N bonded to H and 2 C", "eV": {"r²SCAN": 0.55, "HSE06": 0.65, "PBEsol": 0.48}, "initial-state_part_in_r²SCAN_eV": 2.36, "final-state_part_in_r²SCAN_eV": -1.81}], "in_r²SCAN": {"bader_charge_without_and_with_the_hole_e": [-1.22, -1.21], "species'_gain_of_bader_electrons_with_the_hole": 0.17, "correction_for_the_hole's_images_already_included_eV": 3.51}}, {"line": "C 1s", "atom": "C2", "which_is": "C in HNMe2, bonded to 3 H and N", "atoms_like_it_with_itself": 2, "bond_lengths_ang": {"H": [1.09, 1.09, 1.09], "N": [1.47]}, "height_over_the_clean_face's_outermost_heavy_atom_ang": 2.2, "binding_energy_eV": {"r²SCAN": 291.37, "HSE06": 291.43, "PBEsol": 291.28}, "shifts": [{"from": "free HNMe2's C bonded to 3 H and N", "eV": {"r²SCAN": -0.03, "HSE06": 0.02, "PBEsol": -0.12}, "initial-state_part_in_r²SCAN_eV": 1.32, "final-state_part_in_r²SCAN_eV": -1.35}], "in_r²SCAN": {"bader_charge_without_and_with_the_hole_e": [0.37, -0.79], "species'_gain_of_bader_electrons_with_the_hole": 0.12, "correction_for_the_hole's_images_already_included_eV": 3.63}}, {"line": "Ti 2p3/2", "atom": "Ti3", "which_is": "surface Ti bonded to 5 O, and to N of the species", "atoms_like_it_with_itself": 1, "bond_lengths_ang": {"O": [1.84, 1.88, 1.97, 1.97, 2.04], "species N": [2.29]}, "height_over_the_clean_face's_outermost_heavy_atom_ang": -0.7, "binding_energy_eV": {"r²SCAN": 463.33, "HSE06": 463.59, "PBEsol": 462.92}, "shifts": [{"from": "the substrate's own line", "eV": {"r²SCAN": -0.07, "HSE06": -0.1, "PBEsol": -0.06}, "initial-state_part_in_r²SCAN_eV": -0.2, "final-state_part_in_r²SCAN_eV": 0.13}], "in_r²SCAN": {"bader_charge_without_and_with_the_hole_e": [2.29, 2.08], "correction_for_the_hole's_images_already_included_eV": 3.11}}], "agreement_of_the_functionals": {"shifts_whose_sign_they_agree_on": 1, "shifts_whose_sign_they_disagree_on": 0, "other_shifts_within_0.1_eV_of_zero_in_one_or_more": 2, "their_mean_span": "0.12 eV, or 56% of the shifts' mean size"}, "clean_face's_top_atoms'_binding_energies_in_r²SCAN_eV": ["Ti bonded to 5 O, 0.9 Å deep: 463.26", "Ti bonded to 6 O, 1.4 Å deep: 463.46"], "structure": {"about": "In Å, with z along the outward normal. The atoms with lines are numbered, and the rest of the species and the slab's nearest atoms follow.", "cell_ang": [[11.325, 0.0, 0.0], [0.0, 10.247, 0.0], [0.0, 0.0, 27.0]], "atoms": ["N1 0.00 0.00 0.00", "C2 1.22 0.34 0.76", "Ti3 0.00 0.90 -2.10", "C -1.20 0.37 0.77", "H -2.08 -0.10 0.32", "H -1.12 0.04 1.81", "H -1.32 1.45 0.74", "H -0.01 -1.01 -0.15", "H 2.07 -0.16 0.31", "H 1.13 0.01 1.80", "H 1.37 1.42 0.73", "O 0.00 2.56 -1.32", "O 0.00 1.90 -3.69", "O -1.91 0.43 -2.10", "O 1.91 0.43 -2.10", "O 0.00 -1.01 -2.84", "O -1.85 -2.56 -1.41", "O 1.86 -2.56 -1.41", "Ti 0.00 3.68 -2.77", "Ti 1.89 -1.40 -2.86", "Ti -1.88 -1.40 -2.86", "Ti -3.79 0.93 -2.29", "Ti 3.79 0.93 -2.29", "O 3.77 2.52 -1.39", "O -3.76 2.52 -1.39"]}, "run_times": ["the ground state of a slab in VASP, in PBEsol and then r²SCAN and then HSE06, with its answer to a field (154 atoms): 3,726 s on 16 vCPUs (Intel Xeon).", "a core hole of a slab in VASP, in PBEsol and then r²SCAN and then HSE06, 3 runs (154 atoms): 1,705 to 3,558 s each on 16 vCPUs (AMD EPYC, Intel Xeon)."]}